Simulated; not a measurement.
{"formula": "HfZrO4", "space_group": "P2_1", "property": "a dopant's or impurity's charge states, levels and formation energy", "of": {"defect": "Pd on Hf's site"}, "series": ["Guests on Hf's site in HfZrO4 (P2_1)", "Pd on Hf's site in different crystals"], "results": {"r²SCAN": {"method": {"name": "r²SCAN supercell at one k-point, searched from several starting structures in PBEsol, corrected for its size, and set against HSE06's band edges, with the energies of the states that are stable or nearly so from a larger supercell of 192 atoms", "program": "VASP 6.6.1 for the supercells and the alignment of the band edges, and our DFT code for the host's permittivities, gap in HSE06 and competing phases, with our own scripts for the search, the relaxations and the size correction", "known_error": "As it's run here, against 33 measured levels of 4d and 5d metals on a site (21 in Si or Ge), this method was 0.18 eV off on average, or 14% of the gap (35% at worst), and mostly too high, where guessing mid-gap is 26% off. Any that it didn't find in the gap (5) count as at its edge. That passed our mark. The tests of the method as it's run here weren't blind: the calculation, and our rules for which values count, were refined after results on those cases had been seen, though nothing was fitted to them. Formation energies were checked only for 8 interstitial 3d metals in Si, and were 0.43 eV (16%) from measured ones on average, and mostly too low.", "formation_energies": "They are VASP's, all lowered by 0.22 eV, which is our DFT code's difference from it on single points at a charge of −1, each with its own elements. That is because VASP's PAW files here are lighter."}, "values": {"host_band_gap_in_HSE06_eV": 5.71, "stable_charges": [1, 0, -1, -2, -3, -4], "further_charges_may_be_stable": true, "transition_levels": [{"charges": "+1/0", "above_valence_band_eV": 0.88, "below_conduction_band_eV": 4.83}, {"charges": "0/-1", "above_valence_band_eV": 2.12, "below_conduction_band_eV": 3.59}, {"charges": "-1/-2", "above_valence_band_eV": 2.89, "below_conduction_band_eV": 2.81}, {"charges": "-2/-3", "above_valence_band_eV": 3.83, "below_conduction_band_eV": 1.87}, {"charges": "-3/-4", "above_valence_band_eV": 4.16, "below_conduction_band_eV": 1.55}], "formation_energy_with_fermi_level_at_valence_band_top_eV": {"+1": 1.08, "0": 1.97, "-1": 4.08, "-2": 6.98, "-3": 10.81, "-4": 14.97}, "formation_energy_with_fermi_level_in_mid_gap_eV": 1.23, "growth_for_these_energies": {"favours_the_defect": "most", "chemical_potentials_from_elements_at_0_K_eV": {"Pd": -0.08, "Hf": -9.21}, "in_equilibrium_with": ["the phases into which the crystal would decompose, in its place", "O₂ gas at 1000 K and 1 bar", "solid PdO from the Materials Project", "solid HfO₂ from the Materials Project"]}, "unpaired_electrons": {"+1": 1, "0": 0, "-1": 1, "-2": null, "-3": 1, "-4": 0}, "capture_of_a_carrier": {"charge_before": -2, "captures": "hole", "zero_phonon_line_eV": 2.89, "relaxation_energy_eV": 1.16, "mean_phonon_energy_meV": 38, "huang_rhys_factor": 30.2, "classical_barrier_to_nonradiative_capture_eV": 0.65, "emission_peak_if_radiative_eV": 1.73, "emission_width_at_300_K_eV": 0.63}}, "bader_charges": {"method": "Bader's partition of r²SCAN's density in our DFT code, on VASP's structures and spins, in units of e. They are usually much smaller than formal charges.", "by_the_cell's_charge": {"+2": {"guest": 1.47, "atom_that_it_replaces": 2.74, "nearest_neighbours": [{"element": "O", "count": 6, "mean_charge": -0.96, "in_the_perfect_crystal": -1.36}]}, "+1": {"guest": 1.56, "atom_that_it_replaces": 2.74, "nearest_neighbours": [{"element": "O", "count": 6, "mean_charge": -1.1, "in_the_perfect_crystal": -1.36}]}, "0": {"atom_that_it_replaces": 2.74, "nearest_neighbours": [{"element": "O", "count": 6, "mean_charge": -1.18, "in_the_perfect_crystal": -1.36}]}, "−1": {"guest": 1.3, "atom_that_it_replaces": 2.74, "nearest_neighbours": [{"element": "O", "count": 5, "mean_charge": -1.22, "in_the_perfect_crystal": -1.36}]}, "−2": {"guest": 0.94, "atom_that_it_replaces": 2.74, "nearest_neighbours": [{"element": "O", "count": 4, "mean_charge": -1.24, "in_the_perfect_crystal": -1.36}]}, "−3": {"guest": 0.62, "atom_that_it_replaces": 2.74, "nearest_neighbours": [{"element": "O", "count": 5, "mean_charge": -1.29, "in_the_perfect_crystal": -1.36}]}, "−4": {"guest": 0.14, "atom_that_it_replaces": 2.74, "nearest_neighbours": [{"element": "O", "count": 3, "mean_charge": -1.26, "in_the_perfect_crystal": -1.35}]}}}, "second_code": {"method": "Our DFT code repeated the stable states in r²SCAN as single points on VASP's structures and spins, with its own PAW files and its own energies of the elements. It then searched each for a lower electronic state, with the spin free and the atoms held. The structures, the band edges, any change in a larger supercell and any hydrogen-like estimate are taken from the first calculation, so those aren't checked.", "levels_above_valence_band": {"(+1/0)": {"VASP_eV": 0.88, "dft_eV": 0.9, "difference_as_percent_of_the_gap": 0.4}, "(0/−1)": {"VASP_eV": 2.12, "dft_eV": 2.13, "difference_as_percent_of_the_gap": 0.2}, "(−1/−2)": {"VASP_eV": 2.89, "dft_eV": 2.89, "difference_as_percent_of_the_gap": -0.1}, "(−2/−3)": {"VASP_eV": 3.83, "dft_eV": 3.81, "difference_as_percent_of_the_gap": -0.4}, "(−3/−4)": {"VASP_eV": 4.16, "dft_eV": 4.2, "difference_as_percent_of_the_gap": 0.7}}, "formation_energy_from_the_elements_in_mid_gap": {"VASP_eV": 10.58, "dft_eV": 10.36, "difference_as_percent": -2.1}, "search_by_charge": {"+2": "It found no state more than 0.05 eV lower.", "+1": "It found no state more than 0.05 eV lower.", "0": "It found no state more than 0.05 eV lower.", "−1": "It found no state more than 0.05 eV lower.", "−2": "It found no state more than 0.05 eV lower.", "−3": "It found no state more than 0.05 eV lower.", "−4": "It found no state more than 0.05 eV lower."}}, "g0w0": {"method": "Our DFT code ran G₀W₀ from r²SCAN, without spin–orbit coupling, on the host's own cell, with a k-mesh of 3×3×3, and on the defect's closed shells, with the supercell's 96 sites and one k-point. A closed shell's quasiparticle gives the level with the atoms held, and our own code corrects that for the cell's size, taking its charge as a point. VASP's energy of the relaxation that follows is added where an electron leaves, and subtracted where one arrives. A level that takes several electrons at once is the mean of its steps. These levels weren't converged in the cell's size or checked against measurements, and a d or f level can depend strongly on the functional from which G₀W₀ starts.", "host's_gap_eV": 6.01, "levels": {"(+1/0)": {"r²SCAN's_level_as_percent_of_HSE06's_gap": 15, "G₀W₀'s_level_above_its_valence_band_eV": 0.64, "as_percent_of_its_gap": 11, "steps": [{"from_charge": 0, "to_charge": 1, "G₀W₀'s_level_with_the_atoms_held_eV": 0.17, "r²SCAN's_relaxation_energy_eV": 0.51, "change_in_a_larger_supercell_eV": -0.04}]}, "(0/−1)": {"r²SCAN's_level_as_percent_of_HSE06's_gap": 37, "G₀W₀'s_level_above_its_valence_band_eV": 2.07, "as_percent_of_its_gap": 34, "steps": [{"from_charge": 0, "to_charge": -1, "G₀W₀'s_level_with_the_atoms_held_eV": 3.38, "r²SCAN's_relaxation_energy_eV": 1.31}]}, "(−1/−2)": {"r²SCAN's_level_as_percent_of_HSE06's_gap": 51, "G₀W₀'s_level_above_its_valence_band_eV": 2.91, "as_percent_of_its_gap": 48, "steps": [{"from_charge": -2, "to_charge": -1, "G₀W₀'s_level_with_the_atoms_held_eV": 1.76, "r²SCAN's_relaxation_energy_eV": 1.16, "change_in_a_larger_supercell_eV": -0.01}]}, "(−2/−3)": {"r²SCAN's_level_as_percent_of_HSE06's_gap": 67, "G₀W₀'s_level_above_its_valence_band_eV": 3.89, "as_percent_of_its_gap": 65, "steps": [{"from_charge": -2, "to_charge": -3, "G₀W₀'s_level_with_the_atoms_held_eV": 4.99, "r²SCAN's_relaxation_energy_eV": 1.04, "change_in_a_larger_supercell_eV": -0.05}]}, "(−3/−4)": {"r²SCAN's_level_as_percent_of_HSE06's_gap": 73, "G₀W₀'s_level_above_its_valence_band_eV": 4.27, "as_percent_of_its_gap": 71, "steps": [{"from_charge": -4, "to_charge": -3, "G₀W₀'s_level_with_the_atoms_held_eV": 2.7, "change_in_a_larger_supercell_eV": 0.06}]}}}}, "HSE06": {"method": {"name": "HSE06 supercell at one k-point, with the atoms relaxed from where r²SCAN left them after a search in PBEsol, and also from where the other hybrid did, and corrected for its size, with r²SCAN's changes of energy in a larger supercell of 192 atoms", "program": "Our DFT code, after the semilocal runs in VASP 6.6.1, with our own scripts for the search, the relaxations and the size correction", "known_error": "As it's run here, against 33 measured levels of 4d and 5d metals on a site (21 in Si or Ge), this method was 0.12 eV off on average, or 10% of the gap (32% at worst), and mostly too high, where guessing mid-gap is 26% off. Any that it didn't find in the gap (6) count as at its edge. That passed our mark. The tests of the method as it's run here weren't blind: the calculation, and our rules for which values count, were refined after results on those cases had been seen, though nothing was fitted to them."}, "values": {"host_band_gap_eV": 5.74, "stable_charges": [2, 1, 0, -1, -2, -3, -4], "transition_levels": [{"charges": "+2/+1", "above_valence_band_eV": 0.69, "below_conduction_band_eV": 5.04}, {"charges": "+1/0", "above_valence_band_eV": 0.83, "below_conduction_band_eV": 4.9}, {"charges": "0/-1", "above_valence_band_eV": 1.99, "below_conduction_band_eV": 3.75}, {"charges": "-1/-2", "above_valence_band_eV": 2.74, "below_conduction_band_eV": 2.99}, {"charges": "-2/-3", "above_valence_band_eV": 3.78, "below_conduction_band_eV": 1.95}, {"charges": "-3/-4", "above_valence_band_eV": 4.38, "below_conduction_band_eV": 1.35}], "further_charges_may_be_stable": true}}, "DD-RSH-CAM": {"method": {"name": "DD-RSH-CAM supercell at one k-point, with the atoms relaxed from where r²SCAN left them after a search in PBEsol, and corrected for its size, with r²SCAN's changes of energy in a larger supercell of 192 atoms", "program": "Our DFT code, after the semilocal runs in VASP 6.6.1, with our own scripts for the search, the relaxations and the size correction", "known_error": "As it's run here, against 31 measured levels of 4d and 5d metals on a site (21 in Si or Ge), this method was 0.17 eV off on average, or 13% of the gap (32% at worst), and mostly too high, where guessing mid-gap is 25% off. Any that it didn't find in the gap (6) count as at its edge. That passed our mark. It gave no value for 2 more. The tests of the method as it's run here weren't blind: the calculation, and our rules for which values count, were refined after results on those cases had been seen, though nothing was fitted to them."}, "values": {"host_band_gap_eV": 6.72, "stable_charges": [2, 1, 0, -1, -2, -3, -4], "transition_levels": [{"charges": "+2/+1", "above_valence_band_eV": 1.25, "below_conduction_band_eV": 5.47}, {"charges": "+1/0", "above_valence_band_eV": 1.69, "below_conduction_band_eV": 5.03}, {"charges": "0/-1", "above_valence_band_eV": 2.39, "below_conduction_band_eV": 4.33}, {"charges": "-1/-2", "above_valence_band_eV": 2.92, "below_conduction_band_eV": 3.8}, {"charges": "-2/-3", "above_valence_band_eV": 4.6, "below_conduction_band_eV": 2.12}, {"charges": "-3/-4", "above_valence_band_eV": 5.28, "below_conduction_band_eV": 1.44}], "capture_of_a_carrier": {"charge_before": -1, "captures": "electron", "zero_phonon_line_eV": 3.8, "relaxation_energy_eV": 1.52, "mean_phonon_energy_meV": 74, "huang_rhys_factor": 20.6, "classical_barrier_to_nonradiative_capture_eV": 0.85, "emission_peak_if_radiative_eV": 2.28, "emission_width_at_300_K_eV": 0.84}, "further_charges_may_be_stable": true}}}, "formation_energy_from_the_elements_in_mid_gap": {"about": "The guest comes from its element at 0 K, and any atom that it replaces returns to its own, so no compound limits their chemical potentials. The Fermi level is in the middle of HSE06's gap, and each method has its own lowest charge there. The elements have r²SCAN's structures and magnetic orders in each method, but for weak moments and moves worth under 0.05 eV, and any change that r²SCAN found in a larger supercell is added in each. Unless it's noted otherwise, the r²SCAN and rev-vdW-DF2 values are VASP's, shifted by our DFT code's difference from it on single points in r²SCAN. The HSE06 value comes from the same code and supercells as its levels, with no dispersion forces. The rev-vdW-DF2 value comes from single points in VASP on r²SCAN's structures and spins, at each charge within 0.5 eV of the lowest in r²SCAN. HSE06's and rev-vdW-DF2's formation energies haven't been checked against measurements. The charge in mid-gap is −1 in r²SCAN, −2 in HSE06, −2 in rev-vdW-DF2. HSE06's value rests on elemental Hf and Pd, and a hybrid is poorly suited to a metal with partly filled d bands. The shift of VASP's values is 0.22 eV downwards.", "r²SCAN": {"program": "VASP, shifted towards our DFT code", "charge": -1, "energy_eV": 10.36}, "HSE06": {"program": "our DFT code", "charge": -2, "energy_eV": 10.19, "by_charge_with_fermi_level_at_valence_band_top_eV": {"+2": 9.67, "+1": 10.36, "0": 11.2, "−1": 13.18, "−2": 15.93, "−3": 19.71, "−4": 24.09}}, "rev-vdW-DF2": {"program": "VASP, shifted towards our DFT code", "charge": -2, "energy_eV": 9.83}, "agreement": {"on_the_sign": "they agree", "spread_eV": 0.53, "spread_as_percent_of_the_mean_size": 5}}, "explaining_quantities": {"about": "These are for the first supercell, and the charges that came out stable, except those whose energy is only an estimate. Each functional relaxes from the last one's structure, and stops once it's predicted to gain under 8 meV more (16 in r²SCAN, after its first step), so distances may be a few hundredths of an Å off its own minimum, or still the last one's. One k-point can split bonds that should be equal, by as much as 6% for a soft centre in a narrow gap, and so a splitting of that size doesn't show a real distortion. A guest's move off its site may be false too. Orbitals are Kohn–Sham ones at the supercell's one k-point, which misses the band edges, and count from that functional's own valence-band top with no correction for the cell's charge, so they aren't transition levels. The nearest atoms needn't all be bonded.", "host_band_edges_on_r²SCAN's_structure_with_the_mean_potentials_aligned": {"r²SCAN": {"valence_band_top_eV": 0.0, "conduction_band_bottom_eV": 4.57}, "HSE06": {"valence_band_top_eV": -0.73, "conduction_band_bottom_eV": 4.98}}, "host_static_permittivity_in_r²SCAN_principal_values": [20.5, 24.6, 25.8], "r²SCAN": {"moments_and_shares": "within VASP's atomic spheres", "nearest_atoms_of_the_replaced_atom_Å": {"O": [2.03, 2.11, 2.13, 2.13, 2.14, 2.23, 2.25]}, "by_charge": {"+2": {"is_settled": false, "nearest_atoms_Å": {"O": [1.94, 1.98, 2.0, 2.02, 2.03, 2.08, 2.88]}, "guest_off_its_site_Å": 0.5, "largest_move_of_a_host_atom_Å": 0.85, "the_cell's_moment_μB": 0, "highest_filled_orbital": {"eV": -0.05, "percent_on_the_guest": 2}, "lowest_empty_orbital": {"eV": 1.79, "percent_on_the_guest": 50}}, "+1": {"nearest_atoms_Å": {"O": [1.98, 1.99, 1.99, 1.99, 2.06, 2.1, 2.89]}, "guest_off_its_site_Å": 0.34, "largest_move_of_a_host_atom_Å": 0.32, "the_cell's_moment_μB": 1, "moment_on_the_guest_μB": 0.12, "highest_filled_orbital": {"eV": -0.07, "percent_on_the_guest": 2}, "lowest_empty_orbital": {"eV": 0.51, "percent_on_the_guest": 18}}, "0": {"no_atom_moved_in_this_functional": true, "nearest_atoms_Å": {"O": [1.99, 2.0, 2.01, 2.06, 2.07, 2.13, 2.9]}, "guest_off_its_site_Å": 0.34, "largest_move_of_a_host_atom_Å": 0.33, "the_cell's_moment_μB": 0, "highest_filled_orbital": {"eV": 0.08, "percent_on_the_guest": 22}, "lowest_empty_orbital": {"eV": 1.98, "percent_on_the_guest": 52}}, "-1": {"no_atom_moved_in_this_functional": true, "nearest_atoms_Å": {"O": [2.02, 2.03, 2.07, 2.08, 2.18, 2.58, 2.76]}, "guest_off_its_site_Å": 0.3, "largest_move_of_a_host_atom_Å": 0.37, "the_cell's_moment_μB": 1, "moment_on_the_guest_μB": 0.62, "highest_filled_orbital": {"eV": 0.93, "percent_on_the_guest": 50}, "lowest_empty_orbital": {"eV": 2.26, "percent_on_the_guest": 64}}, "-2": {"is_settled": false, "nearest_atoms_Å": {"O": [2.02, 2.03, 2.1, 2.14, 2.65, 2.7, 2.82]}, "guest_off_its_site_Å": 0.3, "largest_move_of_a_host_atom_Å": 0.93, "the_cell's_moment_μB": 0, "highest_filled_orbital": {"eV": 1.63, "percent_on_the_guest": 74}, "lowest_empty_orbital": {"eV": 3.21, "percent_on_the_guest": 60}}, "-3": {"nearest_atoms_Å": {"O": [2.11, 2.14, 2.27, 2.34, 2.56, 2.76, 2.92]}, "guest_off_its_site_Å": 0.45, "largest_move_of_a_host_atom_Å": 0.96, "the_cell's_moment_μB": 1, "moment_on_the_guest_μB": 0.78, "highest_filled_orbital": {"eV": 2.44, "percent_on_the_guest": 65}, "lowest_empty_orbital": {"eV": 4.08, "percent_on_the_guest": 68}}, "-4": {"nearest_atoms_Å": {"O": [2.07, 2.29, 2.68], "Zr": [2.64, 2.75], "Hf": [2.98]}, "guest_off_its_site_Å": 1.18, "largest_move_of_a_host_atom_Å": 0.73, "the_cell's_moment_μB": 0, "highest_filled_orbital": {"eV": 2.04, "percent_on_the_guest": 64}, "lowest_empty_orbital": {"eV": 4.61, "percent_on_the_guest": 4}}}}, "HSE06": {"moments_and_shares": "Hirshfeld's and Voronoi's, in our DFT code", "nearest_atoms_of_the_replaced_atom_Å": {"O": [2.04, 2.12, 2.14, 2.14, 2.14, 2.23, 2.26]}, "by_charge": {"+2": {"nearest_atoms_Å": {"O": [1.92, 1.96, 1.96, 1.99, 2.0, 2.06, 2.92]}, "guest_off_its_site_Å": 0.51, "largest_move_of_a_host_atom_Å": 0.9, "the_cell's_moment_μB": 0, "highest_filled_orbital": {"eV": -0.06, "percent_on_the_guest": 0}, "lowest_empty_orbital": {"eV": 3.17, "percent_on_the_guest": 44}}, "+1": {"nearest_atoms_Å": {"O": [1.94, 1.97, 1.97, 2.0, 2.04, 2.07, 2.91]}, "guest_off_its_site_Å": 0.38, "largest_move_of_a_host_atom_Å": 0.31, "the_cell's_moment_μB": 1, "moment_on_the_guest_μB": 0.06, "highest_filled_orbital": {"eV": -0.08, "percent_on_the_guest": 0}, "lowest_empty_orbital": {"eV": 2.03, "percent_on_the_guest": 7}}, "0": {"nearest_atoms_Å": {"O": [1.96, 1.97, 1.98, 2.06, 2.12, 2.92]}, "guest_off_its_site_Å": 0.34, "largest_move_of_a_host_atom_Å": 0.34, "the_cell's_moment_μB": 0, "highest_filled_orbital": {"eV": 0.01, "percent_on_the_guest": 11}, "lowest_empty_orbital": {"eV": 3.35, "percent_on_the_guest": 46}}, "-1": {"nearest_atoms_Å": {"O": [2.02, 2.02, 2.06, 2.07, 2.16, 2.57, 2.77]}, "guest_off_its_site_Å": 0.29, "largest_move_of_a_host_atom_Å": 0.35, "the_cell's_moment_μB": 1, "moment_on_the_guest_μB": 0.64, "highest_filled_orbital": {"eV": 0.8, "percent_on_the_guest": 37}, "lowest_empty_orbital": {"eV": 3.57, "percent_on_the_guest": 59}}, "-2": {"nearest_atoms_Å": {"O": [2.01, 2.02, 2.09, 2.14, 2.64, 2.69, 2.82]}, "guest_off_its_site_Å": 0.3, "largest_move_of_a_host_atom_Å": 0.91, "the_cell's_moment_μB": 0, "highest_filled_orbital": {"eV": 1.46, "percent_on_the_guest": 60}, "lowest_empty_orbital": {"eV": 4.66, "percent_on_the_guest": 52}}, "-3": {"nearest_atoms_Å": {"O": [2.12, 2.16, 2.28, 2.36, 2.56, 2.74, 2.91]}, "guest_off_its_site_Å": 0.42, "largest_move_of_a_host_atom_Å": 0.94, "the_cell's_moment_μB": 1, "moment_on_the_guest_μB": 0.79, "highest_filled_orbital": {"eV": 2.34, "percent_on_the_guest": 55}, "lowest_empty_orbital": {"eV": 5.67, "percent_on_the_guest": 35}}, "-4": {"nearest_atoms_Å": {"O": [2.07, 2.3, 2.67], "Zr": [2.66, 2.76], "Hf": [2.98]}, "guest_off_its_site_Å": 1.17, "largest_move_of_a_host_atom_Å": 0.72, "the_cell's_moment_μB": 0, "highest_filled_orbital": {"eV": 2.35, "percent_on_the_guest": 56}, "lowest_empty_orbital": {"eV": 5.81, "percent_on_the_guest": 3}}}}, "DD-RSH-CAM": {"moments_and_shares": "Hirshfeld's and Voronoi's, in our DFT code", "nearest_atoms_of_the_replaced_atom_Å": {"O": [2.04, 2.11, 2.12, 2.12, 2.15, 2.24, 2.3]}, "by_charge": {"+2": {"nearest_atoms_Å": {"O": [1.9, 1.94, 1.94, 1.99, 2.0, 2.04, 2.96]}, "guest_off_its_site_Å": 0.52, "largest_move_of_a_host_atom_Å": 0.93, "the_cell's_moment_μB": 0, "highest_filled_orbital": {"eV": -0.06, "percent_on_the_guest": 0}, "lowest_empty_orbital": {"eV": 4.28, "percent_on_the_guest": 44}}, "+1": {"nearest_atoms_Å": {"O": [1.92, 1.96, 1.96, 2.01, 2.03, 2.96]}, "guest_off_its_site_Å": 0.4, "largest_move_of_a_host_atom_Å": 0.31, "the_cell's_moment_μB": 1, "moment_on_the_guest_μB": 0.03, "highest_filled_orbital": {"eV": -0.08, "percent_on_the_guest": 0}, "lowest_empty_orbital": {"eV": 3.63, "percent_on_the_guest": 4}}, "0": {"nearest_atoms_Å": {"O": [1.95, 1.96, 1.97, 2.04, 2.1, 2.97]}, "guest_off_its_site_Å": 0.34, "largest_move_of_a_host_atom_Å": 0.35, "the_cell's_moment_μB": 0, "highest_filled_orbital": {"eV": -0.04, "percent_on_the_guest": 6}, "lowest_empty_orbital": {"eV": 4.49, "percent_on_the_guest": 46}}, "-1": {"nearest_atoms_Å": {"O": [2.01, 2.01, 2.07, 2.14, 2.55, 2.8]}, "guest_off_its_site_Å": 0.28, "largest_move_of_a_host_atom_Å": 0.33, "the_cell's_moment_μB": 1, "moment_on_the_guest_μB": 0.69, "highest_filled_orbital": {"eV": 0.66, "percent_on_the_guest": 31}, "lowest_empty_orbital": {"eV": 4.82, "percent_on_the_guest": 48}}, "-2": {"nearest_atoms_Å": {"O": [2.15, 2.16, 2.2, 2.21, 2.25, 2.51, 2.74]}, "guest_off_its_site_Å": 0.25, "largest_move_of_a_host_atom_Å": 0.32, "the_cell's_moment_μB": 2, "moment_on_the_guest_μB": 1.49, "highest_filled_orbital": {"eV": 1.03, "percent_on_the_guest": 33}, "lowest_empty_orbital": {"eV": 5.78, "percent_on_the_guest": 67}}, "-3": {"nearest_atoms_Å": {"O": [2.13, 2.19, 2.32, 2.36, 2.56, 2.69, 2.88]}, "guest_off_its_site_Å": 0.35, "largest_move_of_a_host_atom_Å": 0.91, "the_cell's_moment_μB": 1, "moment_on_the_guest_μB": 0.83, "highest_filled_orbital": {"eV": 2.42, "percent_on_the_guest": 73}, "lowest_empty_orbital": {"eV": 6.78, "percent_on_the_guest": 3}}, "-4": {"nearest_atoms_Å": {"O": [2.07, 2.33, 2.7], "Zr": [2.64, 2.78], "Hf": [3.0]}, "guest_off_its_site_Å": 1.17, "largest_move_of_a_host_atom_Å": 0.73, "the_cell's_moment_μB": 0, "highest_filled_orbital": {"eV": 2.52, "percent_on_the_guest": 57}, "lowest_empty_orbital": {"eV": 6.81, "percent_on_the_guest": 3}}}}}, "structure": {"host": {"relaxed_in": "r²SCAN", "relaxed_by": "our DFT code", "cell": {"a": 5.051, "b": 5.078, "c": 5.266, "beta": 90.03}, "sites": [["Hf", "2a", 0.2324, 0, 0.032], ["Zr", "2a", 0.234, 0.501, 0.4687], ["O", "2a", 0.0368, 0.2497, 0.7328], ["O", "2a", 0.0386, 0.7501, 0.7708], ["O", "2a", 0.428, 0.1385, 0.3663], ["O", "2a", 0.4337, 0.6431, 0.1328]], "starting_structure": "an ordered model of a disordered alloy, made by putting other elements into a structure from the Materials Project or the Crystallography Open Database and relaxing it with the learned potential PET-OMat"}, "defect_in_r²SCAN": {"supercell_vectors_Å": [[-0.005, 0.0, 10.532], [10.099, 0.0, 5.265], [-0.002, 10.155, 5.266]], "the_16_nearest_atoms_from_the_guest_by_charge_Å": {"+2, not settled": [["O", -1.3, -1.03, 1.01], ["O", -0.92, -0.86, -1.53], ["O", 1.08, -1.67, 0.19], ["O", 1.63, 1.13, -0.36], ["O", 1.33, 1.07, 1.09], ["O", -1.18, 1.57, 0.68], ["O", -0.99, 1.73, -2.07], ["Zr", 0.18, -2.28, 2.08], ["Hf", -2.25, -2.25, -0.64], ["O", 1.84, -1.39, -2.34], ["Zr", -2.25, 0.37, 2.37], ["Zr", 0.11, 2.98, 1.98], ["O", -3.22, 1.08, -1.18], ["Hf", -2.17, 2.85, -0.7], ["O", 1.86, -1.43, 2.85], ["Hf", 2.89, -2.22, -0.68]], "+1": [["O", -1.34, -1.04, 1.02], ["O", 1.43, 0.92, -1.04], ["O", 0.99, -1.71, 0.26], ["O", 0.91, 0.84, 1.56], ["O", -1.0, -0.94, -1.54], ["O", -1.33, 1.48, 0.66], ["O", -1.23, 1.64, -2.04], ["Zr", -0.01, -2.36, 2.12], ["O", 1.71, -1.62, -2.33], ["Hf", -2.38, -2.3, -0.6], ["Zr", -2.43, 0.24, 2.39], ["Zr", -0.05, 2.76, 2.02], ["Zr", 2.7, 0.2, 2.4], ["Hf", 2.73, -2.37, -0.62], ["O", 0.99, 3.52, 0.29], ["Hf", -2.38, 2.75, -0.65]], "0": [["O", 0.89, 0.85, 1.56], ["O", 0.97, -1.73, 0.27], ["O", -1.38, -1.04, 1.02], ["O", 1.53, 0.91, -1.04], ["O", -1.02, -0.94, -1.53], ["O", -1.36, 1.49, 0.68], ["O", -1.26, 1.65, -2.02], ["Zr", -0.03, -2.35, 2.12], ["O", 1.68, -1.64, -2.33], ["Hf", -2.4, -2.29, -0.58], ["Zr", -0.08, 2.76, 2.02], ["Zr", -2.44, 0.25, 2.39], ["Zr", 2.67, 0.21, 2.4], ["Hf", 2.7, -2.35, -0.6], ["O", 0.96, 3.53, 0.29], ["Hf", -2.4, 2.75, -0.63]], "-1": [["O", 1.53, 0.9, -0.97], ["O", 0.81, 0.9, 1.62], ["O", -1.45, -1.0, 1.09], ["O", -1.07, -0.97, -1.49], ["O", 0.89, -1.94, 0.43], ["O", -1.7, 1.62, 1.07], ["O", -1.29, 1.63, -1.81], ["O", 1.62, -1.66, -2.21], ["Zr", -0.13, -2.32, 2.21], ["Hf", -2.45, -2.26, -0.45], ["Zr", -0.19, 2.77, 2.14], ["Zr", -2.5, 0.28, 2.51], ["Hf", 2.62, -2.36, -0.48], ["Zr", 2.55, 0.23, 2.51], ["O", 0.86, 3.53, 0.41], ["Zr", 2.51, 0.22, -2.74]], "-2, not settled": [["O", 1.53, 0.88, -0.98], ["O", 0.78, 0.93, 1.63], ["O", -1.47, -1.03, 1.09], ["O", -1.11, -0.99, -1.53], ["O", 0.71, -2.53, 0.35], ["O", -1.83, 1.64, 1.13], ["O", -1.36, 1.64, -1.84], ["O", 1.56, -1.7, -2.21], ["Zr", -0.21, -2.38, 2.18], ["Hf", -2.48, -2.26, -0.46], ["Zr", -0.24, 2.75, 2.13], ["Zr", 2.48, 0.21, 2.48], ["Hf", 2.51, -2.46, -0.49], ["Zr", -2.54, 0.25, 2.5], ["O", 0.83, 3.52, 0.4], ["Hf", 2.46, 2.69, -0.44]], "-3": [["O", 1.51, 1.01, -1.08], ["O", 0.74, 1.12, 1.67], ["O", -1.71, -1.05, 1.07], ["O", -1.32, -1.01, -1.65], ["O", 0.53, -2.49, 0.26], ["O", -1.91, 1.69, 1.06], ["O", -1.46, 1.68, -1.88], ["Zr", -0.35, -2.31, 2.09], ["O", 1.43, -1.64, -2.27], ["Zr", 2.36, 0.28, 2.42], ["Hf", 2.36, -2.38, -0.55], ["Hf", -2.61, -2.22, -0.52], ["Zr", -0.34, 2.83, 2.09], ["Zr", -2.63, 0.3, 2.43], ["O", 3.3, -1.05, 1.01], ["O", 1.38, -1.6, 2.93]], "-4": [["O", -0.03, -2.04, -0.26], ["O", 0.48, 1.73, 1.03], ["O", 0.86, 1.32, -1.66], ["Zr", 1.78, 0.41, 1.91], ["O", -2.43, -0.92, 0.62], ["Zr", -0.89, -2.06, 1.59], ["Hf", 1.83, -2.13, -1.0], ["O", -1.91, -0.82, -2.13], ["O", 0.88, -1.46, 2.51], ["O", 2.87, -0.86, 0.57], ["O", -2.36, 1.88, 0.53], ["O", 0.89, -1.41, -2.76], ["O", 2.94, 1.71, 0.31], ["Hf", 1.73, 2.93, -0.92], ["Zr", -0.89, 3.1, 1.6], ["O", -2.03, 1.89, -2.36]]}}}, "notes": {"on all the methods": ["Charges from +2 to −4 were calculated, in a supercell of 96 atoms whose images lie 10.5 Å apart. There, at one mean-value k-point, away from Γ, VASP relaxed 157 defect structures with PBEsol, and then, with r²SCAN, the best at each charge that the defect held. A relaxation stops, often at its first step in the second functional, once it is predicted to gain under 4 meV more in the first or 8 meV in the second (16 after its first step), and that gain is counted. One that runs out of steps may have up to 50 meV left. The size correction (after Kumagai and Oba) uses a static permittivity of 20 to 26 by axis. Of the structures in PBEsol, 76 began from random distortions, at charges of +2, +1, 0, −1, −2, −3 and −4. Where PBEsol left other forms near the best there, the lowest few were relaxed in r²SCAN too. Last, eleven in PBEsol began from the best structure of a nearby charge. That stage found no clearly lower state that is counted.", "Only the nearest neighbours are listed, so longer bonds may be left out.", "Every value leaves out spin–orbit coupling, which in r²SCAN narrows the host's gap by 0.03 eV (1%).", "The host was relaxed with its symmetry kept. On a coarser k-mesh that both codes took, VASP's gap with the supercell's PAW files differs from our DFT code's in HSE06 by −0.027 eV (−0.5%), and in DD-RSH-CAM by −0.045 eV (−0.7%). The conduction-band bottom is set by our DFT code's gap, so depths below it from VASP's cells would change by as much against VASP's own.", "DD-RSH-CAM's share of exact exchange comes from the electronic permittivity in r²SCAN, and wasn't made self-consistent. Fitted to the screening in the random-phase approximation on r²SCAN's bands, its inverse range is 1.51 Å⁻¹.", "The search can still miss a lower structure. In 91 settled defects of a random sample, twelve further random starting structures at each charge that they held lowered the least energy at some Fermi level by over 0.1 eV in 11, in r²SCAN's first supercell. The median of those falls was 0.4 eV (17% of the gap), and the largest 1.9 eV. Counting unstable charges too, 27 of 424 states fell by over 0.1 eV. This record's values include no such further random structures.", "To scale any error here, 0.1 eV is 1.8% of this crystal's gap in HSE06. The tests and other runs of ours that the methods' notes cite mostly used earlier builds of the programs."], "on r²SCAN": ["Aligned by the mean electrostatic potential, HSE06's valence-band top lies 0.73 eV below r²SCAN's, and its conduction-band bottom 0.41 eV above r²SCAN's, whose gap is 4.57 eV with the supercell's settings. Unless it is said below, a deep level stays put while those edges move, so its depth changes by that edge's shift.", "With r²SCAN, VASP also relaxed the states that are stable or nearly so in a larger supercell, of 192 atoms whose images lie 14.3 Å apart, and corrected them likewise. That changed their energies by +0.04 eV at +2, +0.04 eV at +1, 0.00 eV at 0, 0.00 eV at −1, −0.01 eV at −2, −0.06 eV at −3 and 0.00 eV at −4. The results include those changes, while the structures and the relaxation that follows a capture are the first cell's. Any other charge takes the change of the nearest one that was repeated. Counting from the valence-band top, the first cell alone gave (+2/+1) at 0.28 eV; (+1/0) at 0.92 eV; (0/−1) at 2.12 eV; (−1/−2) at 2.90 eV; (−2/−3) at 3.88 eV; (−3/−4) at 4.10 eV. Not all of that is settled.", "At a charge of −2, it has 4 O at 2.02 to 2.14 Å, where Hf had 7 O at 2.03 to 2.25 Å (of which 3 O are now 2.65 to 2.82 Å away), and lies 0.3 Å off the site, and one O atom has moved 0.9 Å away from the defect's site. At a charge of −3, with one unpaired electron and 76% of the atoms' spin on one Pd, it has 5 O at 2.11 to 2.56 Å, where Hf had 7 O at 2.03 to 2.25 Å (of which 2 O are now 2.76 to 2.92 Å away), and lies 0.5 Å off the site, and one O atom has moved 1.0 Å away from the defect's site. At a charge of −1, with one unpaired electron and 65% of the atoms' spin on one Pd, it has 5 O at 2.02 to 2.18 Å, where Hf had 7 O at 2.03 to 2.25 Å (of which 2 O are now 2.58 to 2.76 Å away), and lies 0.3 Å off the site. At a charge of 0, it has 6 O at 1.99 to 2.13 Å, where Hf had 7 O at 2.03 to 2.25 Å (of which 1 O is now 2.90 Å away), and lies 0.3 Å off the site.", "These energies put the crystal 19 meV per atom above its competing phases of other formulas, which is within the functional's error, so it is taken as level with them, which narrows the chemical potentials' range or fixes them.", "At a charge of −2 the defect can capture a hole from the valence-band top, which frees 2.89 eV. The atoms then move, by 3.8 amu^½ Å in mass-weighted distance, and give 1.16 eV to phonons, so the emission peaks at 1.73 eV. Of that relaxation, 0.29 eV is the correction for the cell's size, mostly for the ions' polarisation beyond it. The motion and its forces are only those within the cell. By the forces that set off that motion, the phonons' mean energy is 38 meV, and so the Huang–Rhys factor is 30. That makes the band 0.50 eV wide at half its height in the cold, and 0.63 eV at 300 K. The two states' parabolas cross 0.65 eV up, which is the classical barrier to capture without light. Any error in HSE06's gap passes into these energies. Stiff modes rule the phonons' mean energy, so the Huang–Rhys factor is a lower bound. This isn't the light of a transition within Pd's own d or f shells, which wasn't calculated. The hole is taken from its band's edge, though by this method it first traps itself in this crystal, by 0.58 eV, which would lower the zero-phonon line by as much. In our tests of an earlier version of this method in GaN, emission peaks were 0.15 to 0.9 eV too low, or 4 to 26% of its gap.", "Where Pd has a partly filled d or f shell, its levels are less sure, since r²SCAN misplaces such a shell. The spin isn't settled, since in the first supercell, with two unpaired electrons the charge of −2 lies only about 0.02 eV higher than with none.", "At a charge of +2, some of the holes are in a bond between the host's own O atoms. In r²SCAN the lowest such bond that we found in the perfect crystal, calculated likewise, has its own level (+2/0) 0.51 eV above the valence-band top. The defect's state in r²SCAN lies only 0.15 eV lower than it would with such holes in such bonds far away, so they are taken as the host's, and that method counts no charge from +2 up. Whether a charge more positive than +1 is stable isn't known, since that turns on an energy that this method can't give.", "These numbers aren't settled, and are only for information. With the Fermi level at the valence-band top, the formation energy came out at 0.80 eV at a charge of +2. Counted from the valence-band top, the runs put the level (+2/+1) at 0.28 eV.", "O₂ is taken as no richer than at 1000 K and 1 bar, and all else is at 0 K. With the Fermi level less than 2.22 eV below the conduction-band bottom its energy is below zero, so it would form until it had pushed the Fermi level back.", "Its structure at a charge of +1 isn't described here, and may differ by bonds that are broken or made. HSE06 often makes so wide a gap too narrow, by a few tenths of an eV or, in the widest, by over 2 eV, so levels may lie further from one edge or both than is given, and one just inside the true gap may be missed. The edges' error also passes into the formation energies of charged states, and of those with a shallow or localised carrier.", "The chemical potentials rest on energies at 0 K in r²SCAN, by our DFT code, of the elements, the host and any competing phases, each relaxed within its symmetry and searched for lower magnetic states in small cells. Those phases were picked from lists of known and predicted crystals by earlier calculations and learned potentials' estimates, so one may have been missed. Unmeasured cells that seem to be only the host with a little of the guest weren't counted."], "on HSE06": ["Our DFT code then relaxed the perfect cell and nine of the defect's structures in HSE06, on the same lattice. The perfect cell's atoms moved by up to 0.02 Å, which gained 0.13 eV, and the defect's structures were given the same moves beforehand. The valence-band top and the gap of 5.74 eV are HSE06's by our DFT code for the crystal's own cell, whose atoms were relaxed likewise, but on a k-mesh and with its symmetry kept. That widened the gap by 0.03 eV.", "At each structure's end our DFT code searched for a lower electronic state, with the net spin free. The atoms were held in that search, so it can miss a state that is lower only once they have moved. For the states that count it found none more than 0.03 eV lower.", "At a charge of −2 the defect was also relaxed from the structure and spin that it has in DD-RSH-CAM, which gave no clearly lower state that it holds tightly.", "With r²SCAN, VASP also relaxed the states that are stable or nearly so in a larger supercell, of 192 atoms whose images lie 14.3 Å apart, and corrected them likewise. That changed their energies by +0.04 eV at +2, +0.04 eV at +1, 0.00 eV at 0, 0.00 eV at −1, −0.01 eV at −2, −0.06 eV at −3 and 0.00 eV at −4. HSE06 wasn't run in that cell, and its energies at those charges are given the same changes. Any other charge takes the change of the nearest one that was repeated.", "Counting from the valence-band top, the study from r²SCAN's energies, in HSE06's gap of 5.71 eV on r²SCAN's structure, has (+2/+1) at 0.28 eV; (+1/0) at 0.88 eV; (0/−1) at 2.12 eV; (−1/−2) at 2.89 eV; (−2/−3) at 3.83 eV; (−3/−4) at 4.16 eV. Not all of that study's levels are settled.", "At a charge of −2, it has 4 O at 2.01 to 2.14 Å, where Hf had 7 O at 2.04 to 2.26 Å (of which 3 O are now 2.64 to 2.82 Å away), and lies 0.3 Å off the site, and one O atom has moved 0.9 Å away from the defect's site. At a charge of −1, with one unpaired electron and 64% of the atoms' spin on one Pd, it has 5 O at 2.02 to 2.16 Å, where Hf had 7 O at 2.04 to 2.26 Å (of which 2 O are now 2.57 to 2.77 Å away), and lies 0.3 Å off the site. At a charge of −3, with one unpaired electron and 77% of the atoms' spin on one Pd, it has 5 O at 2.12 to 2.56 Å, where Hf had 7 O at 2.04 to 2.26 Å (of which 2 O are now 2.74 to 2.91 Å away), and lies 0.4 Å off the site, and one O atom has moved 0.9 Å away from the defect's site. At a charge of 0, it has 6 O at 1.96 to 2.12 Å, where Hf had 7 O at 2.04 to 2.26 Å (of which 1 O is now 2.92 Å away), and lies 0.3 Å off the site.", "The defect's own relaxation in HSE06 gained 0.12 eV at +2, 0.10 eV at +1, 0.05 eV at 0, 0.02 eV at −1, 0.02 eV at −2, 0.02 eV at −3 and 0.02 eV at −4.", "Of that relaxation, 0.32 eV is the correction for the cell's size, mostly for the ions' polarisation beyond it. The motion and its forces are only those within the cell. By the forces that set off that motion, the phonons' mean energy is 60 meV, and so the Huang–Rhys factor is 20. That makes the band 0.63 eV wide at half its height in the cold, and 0.69 eV at 300 K. The two states' parabolas cross 0.69 eV up, which is the classical barrier to capture without light. Any error in HSE06's gap passes into these energies. Stiff modes rule the phonons' mean energy, so the Huang–Rhys factor is a lower bound. This isn't the light of a transition within Pd's own d or f shells, which wasn't calculated. This hybrid's light, as it's calculated here, wasn't checked against measurement.", "Where Pd has a partly filled d or f shell, its levels are less sure, since its starting structures and spins come from semilocal functionals, and a hybrid too can misplace such a shell.", "The charge +1 is stable by only 0.07 eV, which is within this method's error, so it may not be stable at all. In the study in r²SCAN, the last hole at a charge of +2 is bound hardly more deeply, if at all, than one that traps itself in the perfect crystal, which gains 0.58 eV with its self-interaction avoided. So it may belong or pass to the host, and that charge may not be stable. HSE06 often makes so wide a gap too narrow, by a few tenths of an eV or, in the widest, by over 2 eV, so levels may lie further from one edge or both than is given, and one just inside the true gap may be missed.", "The search didn't go past a charge of +2, at which two O are bonded to each other. Such a state can often take a further hole, so a higher charge may be stable.", "The search can miss holes that are trapped on separate anions, and the hybrid was given a further start for them only where its notes say so, on one choice of atoms. So a state with several holes may lie lower than any here, by some tenths of an eV or more, which would move or add levels on the valence band's side.", "At a charge of +2, some of the holes are in a bond between the host's own O atoms. In HSE06 the lowest such bond that we found in the perfect crystal, calculated likewise, has its own level (+2/0) 0.65 eV above the valence-band top. To move two of the defect's holes into one far away would cost 0.22 eV at +2."], "on DD-RSH-CAM": ["Our DFT code then relaxed the perfect cell and eight of the defect's structures in DD-RSH-CAM, on the same lattice. The perfect cell's atoms moved by up to 0.06 Å, which gained 0.25 eV, and the defect's structures were given the same moves beforehand. The valence-band top and the gap of 6.72 eV are DD-RSH-CAM's by our DFT code for the crystal's own cell, whose atoms were relaxed likewise, but on a k-mesh and with its symmetry kept. That widened the gap by 0.06 eV. DD-RSH-CAM's share of exact exchange falls from 100% at short range to 20% at long range, which is the inverse of the crystal's electronic permittivity, and is half way between at 0.3 Å. Where a band edge is made of d levels whose shell isn't full, DD-RSH-CAM's gap can be far too wide: by 1 to 3 eV in the monoxides from MnO to NiO (Liu et al., 2020, J. Phys.: Condens. Matter 32, 015502). In our tests it is 0.7 eV too wide in TiO₂, whose shell is empty, and in LiCoO₂, whose cobalt has no moment, it is 6.5 eV where HSE06 gives 4.2.", "At each structure's end our DFT code searched for a lower electronic state, with the net spin free. The atoms were held in that search, so it can miss a state that is lower only once they have moved. For the states that count it found none more than 0.03 eV lower.", "With r²SCAN, VASP also relaxed the states that are stable or nearly so in a larger supercell, of 192 atoms whose images lie 14.3 Å apart, and corrected them likewise. That changed their energies by +0.04 eV at +2, +0.04 eV at +1, 0.00 eV at 0, 0.00 eV at −1, −0.01 eV at −2, −0.06 eV at −3 and 0.00 eV at −4. DD-RSH-CAM wasn't run in that cell, and its energies at those charges are given the same changes. Any other charge takes the change of the nearest one that was repeated.", "As the Fermi level rises through the gap, the defect's charge goes from +2 to +1, then 0, then −1, then −2, then −3, then −4. (+2/+1) lies 1.25 eV above the valence-band top and 5.47 eV below the conduction-band bottom. (+1/0) lies 1.69 eV above the valence-band top and 5.03 eV below the conduction-band bottom. (0/−1) lies 2.39 eV above the valence-band top and 4.33 eV below the conduction-band bottom. (−1/−2) lies 2.92 eV above the valence-band top and 3.80 eV below the conduction-band bottom. (−2/−3) lies 4.60 eV above the valence-band top and 2.12 eV below the conduction-band bottom. (−3/−4) lies 5.28 eV above the valence-band top and 1.44 eV below the conduction-band bottom.", "Counting from the valence-band top, the study from r²SCAN's energies, in HSE06's gap of 5.7 eV, has (+2/+1) at 0.28 eV; (+1/0) at 0.88 eV; (0/−1) at 2.12 eV; (−1/−2) at 2.89 eV; (−2/−3) at 3.83 eV; (−3/−4) at 4.16 eV. That puts (+2/+1) 5.42 eV, (+1/0) 4.82 eV, (0/−1) 3.59 eV, (−1/−2) 2.81 eV, (−2/−3) 1.87 eV and (−3/−4) 1.55 eV below HSE06's conduction-band bottom. Not all of that study's levels are settled.", "At a charge of −2, with two unpaired electrons and 74% of the atoms' spin on one Pd, it has 6 O at 2.15 to 2.51 Å, where Hf had 7 O at 2.04 to 2.30 Å (of which 1 O is now 2.74 Å away). At a charge of −1, with one unpaired electron and 68% of the atoms' spin on one Pd, it has 5 O at 2.01 to 2.14 Å, where Hf had 7 O at 2.04 to 2.30 Å (of which 2 O are now 2.55 to 2.80 Å away), and lies 0.3 Å off the site. At a charge of −3, with one unpaired electron and 80% of the atoms' spin on one Pd, it has 5 O at 2.13 to 2.56 Å, where Hf had 7 O at 2.04 to 2.30 Å (of which 2 O are now 2.69 to 2.88 Å away), and lies 0.4 Å off the site, and one O atom has moved 0.9 Å away from the defect's site. At a charge of 0, it has 6 O at 1.95 to 2.10 Å, where Hf had 7 O at 2.04 to 2.30 Å (of which 1 O is now 2.97 Å away), and lies 0.3 Å off the site.", "The defect's own relaxation in DD-RSH-CAM gained 0.21 eV at +2, 0.19 eV at +1, 0.09 eV at 0, 0.05 eV at −1, 0.02 eV at −2, 0.07 eV at −3 and 0.06 eV at −4.", "At a charge of −1 the defect can capture an electron from the conduction-band bottom, which frees 3.80 eV. The atoms then move, by 2.3 amu^½ Å in mass-weighted distance, and give 1.52 eV to phonons, so the emission peaks at 2.28 eV. Of that relaxation, 0.34 eV is the correction for the cell's size, mostly for the ions' polarisation beyond it. The motion and its forces are only those within the cell. By the forces that set off that motion, the phonons' mean energy is 74 meV, and so the Huang–Rhys factor is 21. That makes the band 0.79 eV wide at half its height in the cold, and 0.84 eV at 300 K. The two states' parabolas cross 0.85 eV up, which is the classical barrier to capture without light. Any error in DD-RSH-CAM's gap passes into these energies. Stiff modes rule the phonons' mean energy, so the Huang–Rhys factor is a lower bound. This isn't the light of a transition within Pd's own d or f shells, which wasn't calculated. This hybrid's light, as it's calculated here, wasn't checked against measurement.", "Where Pd has a partly filled d or f shell, its levels are less sure, since its starting structures and spins come from semilocal functionals, and a hybrid too can misplace such a shell.", "In the study in r²SCAN, the last hole at a charge of +2 is bound hardly more deeply, if at all, than one that traps itself in the perfect crystal, which gains 0.58 eV with its self-interaction avoided. So it may belong or pass to the host, and that charge may not be stable.", "The search didn't go past a charge of +2, at which two O are bonded to each other. Such a state can often take a further hole, so a higher charge may be stable.", "The search can miss holes that are trapped on separate anions, and the hybrid was given a further start for them only where its notes say so, on one choice of atoms. So a state with several holes may lie lower than any here, by some tenths of an eV or more, which would move or add levels on the valence band's side.", "At a charge of +2, some of the holes are in a bond between the host's own O atoms. In DD-RSH-CAM the lowest such bond that we found in the perfect crystal, calculated likewise, has its own level (+2/0) 1.34 eV above the valence-band top. To move two of the defect's holes into one far away would cost 0.25 eV at +2."]}, "run_times": ["HSE06 single point, with a search for lower states, in our DFT code, 2 runs (96 atoms): 774 to 907 s each on 8 vCPUs (AMD EPYC, Intel Xeon).", "HSE06 relaxation, with a search for lower states, in our DFT code, 10 runs (96 atoms): 505 to 3,786 s each on 8 vCPUs (AMD EPYC, Intel Xeon).", "HSE06 band edges of the host in our DFT code (12 atoms): 17 s on 16 vCPUs (AMD EPYC).", "HSE06 relaxation of the host's own cell in our DFT code (12 atoms): 60 s on 8 vCPUs (Intel Xeon).", "HSE06 band edges of the host in our DFT code (12 atoms): 54 s on 8 vCPUs (Intel Xeon).", "DD-RSH-CAM single point, with a search for lower states, in our DFT code, 2 runs (96 atoms): 1,252 to 2,223 s each on 8 vCPUs (AMD EPYC, Intel Xeon).", "DD-RSH-CAM relaxation, with a search for lower states, in our DFT code, 9 runs (96 atoms): 1,147 to 8,161 s each on 8 vCPUs (AMD EPYC, Intel Xeon).", "DD-RSH-CAM band edges of the host in our DFT code (12 atoms): 31 s on 16 vCPUs (AMD EPYC).", "DD-RSH-CAM relaxation of the host's own cell in our DFT code (12 atoms): 119 s on 8 vCPUs (AMD EPYC).", "DD-RSH-CAM band edges of the host in our DFT code (12 atoms): 67 s on 8 vCPUs (AMD EPYC).", "HSE06 single point of a reference in our DFT code, 2 runs (1 to 2 atoms): 21 to 61 s each on 8 vCPUs (AMD EPYC).", "r²SCAN single point, with a search for lower states, in our DFT code, 8 runs (96 atoms): 56 to 443 s each on 8 vCPUs (AMD EPYC, Intel Xeon).", "r²SCAN single point of a reference in our DFT code, 2 runs (1 to 2 atoms): 3 to 7 s each on 8 vCPUs (AMD EPYC).", "G₀W₀ of the host in our DFT code (12 atoms): 27 s on 16 vCPUs (AMD EPYC).", "G₀W₀ of a doped supercell in our DFT code, 4 runs (96 atoms): 293 to 354 s each on 16 vCPUs (Intel Xeon)."]}